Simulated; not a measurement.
{"formula": "TaFeNiPt", "space_group": "Pmmm", "property": "Bader charges", "method": {"name": "r²SCAN, with Bader's analysis of the density", "program": "our DFT code", "known_error": "In our tests on over 100 crystals, our DFT code's and VASP's mean charges of an element differed by 0.01 e in the median, and by about 0.3 e at most, in perchlorates, where our DFT code's match a calculation with all the electrons."}, "notes": ["A Bader charge is not an oxidation state: in a salt it's usually smaller, and in an alloy it also counts how the atoms share the space.", "Our own script averages the atoms' charges, and gives any maximum of the density on a bond between two like atoms of a non-metal or metalloid to those atoms.", "Electrons between the atoms, as in an electride, count as an atom's unless the density has a maximum there.", "The values leave out spin–orbit coupling.", "The remaining notes are on the crystal's structure and ground state.", "r²SCAN puts the magnetic metals Cr, Fe and Co too low in energy beside many of their compounds, so one that has been made can seem unstable, most of all where that element is among its competing phases.", "r²SCAN can give a metal moments that are too large, or that the real one lacks, and can choose the wrong order."], "values": {"mean_charges_e": {"Ta": 1.38, "Fe": 0.16, "Ni": -0.27, "Pt": -1.27}, "mean_basin_volumes_Å3": {"Ta": 12.8, "Fe": 11.2, "Ni": 11.7, "Pt": 18.6}}, "structure": {"cell": {"a": 3.637, "b": 3.826, "c": 3.898}, "sites": [["Ta", "1a", 0, 0, 0], ["Fe", "1f", 0.5, 0.5, 0], ["Ni", "1d", 0.5, 0, 0.5], ["Pt", "1g", 0, 0.5, 0.5]], "relaxed_in": "r²SCAN", "starting_structure": "a calculated one from the Alexandria database"}, "ground_state": {"method": "r²SCAN", "program": "our DFT code", "energy_above_hull_meV_per_atom": 96, "magnetic_order": "antiferromagnetic"}, "run_times": {"this_property": ["Our DFT code, r²SCAN single point with Bader charges (8 atoms, 800 k-points, spin-polarised): 33 s on 16 vCPUs (AMD EPYC)."]}}